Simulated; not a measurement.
{"series": "exchange with a surface group, as the reaction changes (crystal: Si; face: (001)-2×1; cover of the other sites: Cl; at a surface Ge atom next to Si)", "what_changes": "the reaction", "about": "These values are gathered from the members' own records, and the series may have further members that aren't given here. A pair of members is compared in the methods that have both. The methods disagree on it if two put it in opposite orders, each by more than any stated margin, and it's otherwise too close to tell if one is within that margin. Signs are counted likewise. A percentage is null where the mean size is within the margin. Agreement between methods doesn't show that they're right.", "quantities": [{"quantity": "the barrier from the lowest earlier minimum on the surface to the saddle, in eV", "methods_and_checks": ["Plane-wave PAW DFT on slabs in VASP 6.6.1, with no zero-point terms. A learned potential proposed the structures, r²SCAN+rVV10 converged them, and any other method is a single point on those. This sort of step hasn't been checked against measurements. Where 17 of our saddles' energies from the gas were set against experiments, mostly for small molecules on silicon and metals, r²SCAN+rVV10 was off by 0.38 eV on average (70% of their mean size), and too low in 16. On the same structures the error was 0.30 eV (55%) in rev-vdW-DF2, 0.28 eV (51%) in RPBE. These checks, and any counts of repeated searches, are from calculations in our DFT code, another code. On our DFT code's structures for 81 cases, VASP's barriers and energies differed from that code's by a mean 0.016 eV in r²SCAN+rVV10 (1.4% of their mean size), by 0.009 eV or less in HSE06-D3(BJ) and RPBE (under 1%), and by 0.031 eV in rev-vdW-DF2 (3%). In the 38 quickest of 64 cases that were repeated whole, r²SCAN+rVV10's values differed by a median 0.013 eV (1%). But three of those searches ended with another path or site, and had values up to fourfold, or 1.5 eV, apart. RPBE has no dispersion term, so can put a state that dispersion binds, as it does a large adsorbed molecule, far too high. The methods' agreement is therefore also counted without it. A value “on a cluster” is a hybrid's on the slab, corrected to the named method on a cluster that is cut from it, and so isn't independent of that hybrid's."], "members": [{"member": "AsH₃(g) + Cl* → AsH₂* + HCl(g)", "note": "Its own record lists a doubt.", "r²SCAN+rVV10": 0.82, "CCSD(T) on a cluster": 0.96, "HSE06-D3(BJ)": 0.72, "rev-vdW-DF2": 0.77, "RPBE": 1.57, "ωB97M-V on a cluster": 0.95}, {"member": "BH₃(g) + Cl* → BH₂* + HCl(g)", "r²SCAN+rVV10": 1.75, "CCSD(T) on a cluster": 2.03, "HSE06-D3(BJ)": 1.76, "rev-vdW-DF2": 1.61, "RPBE": 1.97, "ωB97M-V on a cluster": 2.01}], "agreement": {"margin": 0.03, "all methods but CCSD(T) on a cluster and RPBE and ωB97M-V on a cluster": {"on_each_member's_sign": {"agree": 2, "disagree": 0}, "on_each_pair's_order": {"agree": 1, "disagree": 0}}, "all methods": {"on_each_member's_sign": {"agree": 2, "disagree": 0}, "on_each_pair's_order": {"agree": 1, "disagree": 0}}, "HSE06-D3(BJ) against r²SCAN+rVV10": {"on_each_member's_sign": {"agree": 2, "disagree": 0}, "on_each_pair's_order": {"agree": 1, "disagree": 0}, "mean_difference": -0.045, "mean_absolute_difference_as_percent_of_the_mean_size": 4.3, "mean_absolute_difference_in_changes_between_members_as_percent_of_their_mean_size": 11.8}, "rev-vdW-DF2 against r²SCAN+rVV10": {"on_each_member's_sign": {"agree": 2, "disagree": 0}, "on_each_pair's_order": {"agree": 1, "disagree": 0}, "mean_difference": -0.095, "mean_absolute_difference_as_percent_of_the_mean_size": 7.4, "mean_absolute_difference_in_changes_between_members_as_percent_of_their_mean_size": 9.7}, "CCSD(T) on a cluster against r²SCAN+rVV10": {"on_each_member's_sign": {"agree": 2, "disagree": 0}, "on_each_pair's_order": {"agree": 1, "disagree": 0}, "mean_difference": 0.21, "mean_absolute_difference_as_percent_of_the_mean_size": 16.3, "mean_absolute_difference_in_changes_between_members_as_percent_of_their_mean_size": 15.1}, "RPBE against r²SCAN+rVV10": {"on_each_member's_sign": {"agree": 2, "disagree": 0}, "on_each_pair's_order": {"agree": 1, "disagree": 0}, "mean_difference": 0.485, "mean_absolute_difference_as_percent_of_the_mean_size": 37.7, "mean_absolute_difference_in_changes_between_members_as_percent_of_their_mean_size": 57.0}, "ωB97M-V on a cluster against r²SCAN+rVV10": {"on_each_member's_sign": {"agree": 2, "disagree": 0}, "on_each_pair's_order": {"agree": 1, "disagree": 0}, "mean_difference": 0.195, "mean_absolute_difference_as_percent_of_the_mean_size": 15.2, "mean_absolute_difference_in_changes_between_members_as_percent_of_their_mean_size": 14.0}}}, {"quantity": "the largest rise on the whole way from the reactants to the products, any desorption included, in eV", "methods_and_checks": ["Plane-wave PAW DFT on slabs in VASP 6.6.1, with no zero-point terms. A learned potential proposed the structures, r²SCAN+rVV10 converged them, and any other method is a single point on those. This sort of step hasn't been checked against measurements. Where 17 of our saddles' energies from the gas were set against experiments, mostly for small molecules on silicon and metals, r²SCAN+rVV10 was off by 0.38 eV on average (70% of their mean size), and too low in 16. On the same structures the error was 0.30 eV (55%) in rev-vdW-DF2, 0.28 eV (51%) in RPBE. These checks, and any counts of repeated searches, are from calculations in our DFT code, another code. On our DFT code's structures for 81 cases, VASP's barriers and energies differed from that code's by a mean 0.016 eV in r²SCAN+rVV10 (1.4% of their mean size), by 0.009 eV or less in HSE06-D3(BJ) and RPBE (under 1%), and by 0.031 eV in rev-vdW-DF2 (3%). In the 38 quickest of 64 cases that were repeated whole, r²SCAN+rVV10's values differed by a median 0.013 eV (1%). But three of those searches ended with another path or site, and had values up to fourfold, or 1.5 eV, apart. RPBE has no dispersion term, so can put a state that dispersion binds, as it does a large adsorbed molecule, far too high. The methods' agreement is therefore also counted without it. A value “on a cluster” is a hybrid's on the slab, corrected to the named method on a cluster that is cut from it, and so isn't independent of that hybrid's."], "members": [{"member": "AsH₃(g) + Cl* → AsH₂* + HCl(g)", "note": "Its own record lists a doubt.", "r²SCAN+rVV10": 0.82, "CCSD(T) on a cluster": 0.96, "HSE06-D3(BJ)": 0.72, "rev-vdW-DF2": 0.77, "RPBE": 1.65, "ωB97M-V on a cluster": 0.95}, {"member": "BH₃(g) + Cl* → BH₂* + HCl(g)", "r²SCAN+rVV10": 1.75, "CCSD(T) on a cluster": 2.03, "HSE06-D3(BJ)": 1.76, "rev-vdW-DF2": 1.61, "RPBE": 2.1, "ωB97M-V on a cluster": 2.01}], "agreement": {"margin": 0.03, "all methods but CCSD(T) on a cluster and RPBE and ωB97M-V on a cluster": {"on_each_member's_sign": {"agree": 2, "disagree": 0}, "on_each_pair's_order": {"agree": 1, "disagree": 0}}, "all methods": {"on_each_member's_sign": {"agree": 2, "disagree": 0}, "on_each_pair's_order": {"agree": 1, "disagree": 0}}, "HSE06-D3(BJ) against r²SCAN+rVV10": {"on_each_member's_sign": {"agree": 2, "disagree": 0}, "on_each_pair's_order": {"agree": 1, "disagree": 0}, "mean_difference": -0.045, "mean_absolute_difference_as_percent_of_the_mean_size": 4.3, "mean_absolute_difference_in_changes_between_members_as_percent_of_their_mean_size": 11.8}, "rev-vdW-DF2 against r²SCAN+rVV10": {"on_each_member's_sign": {"agree": 2, "disagree": 0}, "on_each_pair's_order": {"agree": 1, "disagree": 0}, "mean_difference": -0.095, "mean_absolute_difference_as_percent_of_the_mean_size": 7.4, "mean_absolute_difference_in_changes_between_members_as_percent_of_their_mean_size": 9.7}, "CCSD(T) on a cluster against r²SCAN+rVV10": {"on_each_member's_sign": {"agree": 2, "disagree": 0}, "on_each_pair's_order": {"agree": 1, "disagree": 0}, "mean_difference": 0.21, "mean_absolute_difference_as_percent_of_the_mean_size": 16.3, "mean_absolute_difference_in_changes_between_members_as_percent_of_their_mean_size": 15.1}, "RPBE against r²SCAN+rVV10": {"on_each_member's_sign": {"agree": 2, "disagree": 0}, "on_each_pair's_order": {"agree": 1, "disagree": 0}, "mean_difference": 0.59, "mean_absolute_difference_as_percent_of_the_mean_size": 45.9, "mean_absolute_difference_in_changes_between_members_as_percent_of_their_mean_size": 51.6}, "ωB97M-V on a cluster against r²SCAN+rVV10": {"on_each_member's_sign": {"agree": 2, "disagree": 0}, "on_each_pair's_order": {"agree": 1, "disagree": 0}, "mean_difference": 0.195, "mean_absolute_difference_as_percent_of_the_mean_size": 15.2, "mean_absolute_difference_in_changes_between_members_as_percent_of_their_mean_size": 14.0}}}, {"quantity": "the saddle's energy from the gas, in eV", "methods_and_checks": ["Plane-wave PAW DFT on slabs in VASP 6.6.1, with no zero-point terms. A learned potential proposed the structures, r²SCAN+rVV10 converged them, and any other method is a single point on those. This sort of step hasn't been checked against measurements. Where 17 of our saddles' energies from the gas were set against experiments, mostly for small molecules on silicon and metals, r²SCAN+rVV10 was off by 0.38 eV on average (70% of their mean size), and too low in 16. On the same structures the error was 0.30 eV (55%) in rev-vdW-DF2, 0.28 eV (51%) in RPBE. These checks, and any counts of repeated searches, are from calculations in our DFT code, another code. On our DFT code's structures for 81 cases, VASP's barriers and energies differed from that code's by a mean 0.016 eV in r²SCAN+rVV10 (1.4% of their mean size), by 0.009 eV or less in HSE06-D3(BJ) and RPBE (under 1%), and by 0.031 eV in rev-vdW-DF2 (3%). In the 38 quickest of 64 cases that were repeated whole, r²SCAN+rVV10's values differed by a median 0.013 eV (1%). But three of those searches ended with another path or site, and had values up to fourfold, or 1.5 eV, apart. RPBE has no dispersion term, so can put a state that dispersion binds, as it does a large adsorbed molecule, far too high. The methods' agreement is therefore also counted without it. A value “on a cluster” is a hybrid's on the slab, corrected to the named method on a cluster that is cut from it, and so isn't independent of that hybrid's."], "members": [{"member": "AsH₃(g) + Cl* → AsH₂* + HCl(g)", "note": "Its own record lists a doubt.", "r²SCAN+rVV10": 0.67, "CCSD(T) on a cluster": 0.78, "HSE06-D3(BJ)": 0.52, "rev-vdW-DF2": 0.63, "RPBE": 1.65, "ωB97M-V on a cluster": 0.77}, {"member": "BH₃(g) + Cl* → BH₂* + HCl(g)", "r²SCAN+rVV10": 1.43, "CCSD(T) on a cluster": 1.81, "HSE06-D3(BJ)": 1.42, "rev-vdW-DF2": 1.28, "RPBE": 2.1, "ωB97M-V on a cluster": 1.75}], "agreement": {"margin": 0.03, "all methods but CCSD(T) on a cluster and RPBE and ωB97M-V on a cluster": {"on_each_member's_sign": {"agree": 2, "disagree": 0}, "on_each_pair's_order": {"agree": 1, "disagree": 0}}, "all methods": {"on_each_member's_sign": {"agree": 2, "disagree": 0}, "on_each_pair's_order": {"agree": 1, "disagree": 0}}, "HSE06-D3(BJ) against r²SCAN+rVV10": {"on_each_member's_sign": {"agree": 2, "disagree": 0}, "on_each_pair's_order": {"agree": 1, "disagree": 0}, "mean_difference": -0.08, "mean_absolute_difference_as_percent_of_the_mean_size": 7.6, "mean_absolute_difference_in_changes_between_members_as_percent_of_their_mean_size": 18.4}, "rev-vdW-DF2 against r²SCAN+rVV10": {"on_each_member's_sign": {"agree": 2, "disagree": 0}, "on_each_pair's_order": {"agree": 1, "disagree": 0}, "mean_difference": -0.095, "mean_absolute_difference_as_percent_of_the_mean_size": 9.0, "mean_absolute_difference_in_changes_between_members_as_percent_of_their_mean_size": 14.5}, "CCSD(T) on a cluster against r²SCAN+rVV10": {"on_each_member's_sign": {"agree": 2, "disagree": 0}, "on_each_pair's_order": {"agree": 1, "disagree": 0}, "mean_difference": 0.245, "mean_absolute_difference_as_percent_of_the_mean_size": 23.3, "mean_absolute_difference_in_changes_between_members_as_percent_of_their_mean_size": 35.5}, "RPBE against r²SCAN+rVV10": {"on_each_member's_sign": {"agree": 2, "disagree": 0}, "on_each_pair's_order": {"agree": 1, "disagree": 0}, "mean_difference": 0.825, "mean_absolute_difference_as_percent_of_the_mean_size": 78.6, "mean_absolute_difference_in_changes_between_members_as_percent_of_their_mean_size": 40.8}, "ωB97M-V on a cluster against r²SCAN+rVV10": {"on_each_member's_sign": {"agree": 2, "disagree": 0}, "on_each_pair's_order": {"agree": 1, "disagree": 0}, "mean_difference": 0.21, "mean_absolute_difference_as_percent_of_the_mean_size": 20.0, "mean_absolute_difference_in_changes_between_members_as_percent_of_their_mean_size": 28.9}}}, {"quantity": "the adsorption energy, in eV", "methods_and_checks": ["Plane-wave PAW DFT on slabs in VASP 6.6.1, with no zero-point terms. A learned potential proposed the structures, r²SCAN+rVV10 converged them, and any other method is a single point on those. This sort of step hasn't been checked against measurements. Where 17 of our saddles' energies from the gas were set against experiments, mostly for small molecules on silicon and metals, r²SCAN+rVV10 was off by 0.38 eV on average (70% of their mean size), and too low in 16. On the same structures the error was 0.30 eV (55%) in rev-vdW-DF2, 0.28 eV (51%) in RPBE. These checks, and any counts of repeated searches, are from calculations in our DFT code, another code. On our DFT code's structures for 81 cases, VASP's barriers and energies differed from that code's by a mean 0.016 eV in r²SCAN+rVV10 (1.4% of their mean size), by 0.009 eV or less in HSE06-D3(BJ) and RPBE (under 1%), and by 0.031 eV in rev-vdW-DF2 (3%). In the 38 quickest of 64 cases that were repeated whole, r²SCAN+rVV10's values differed by a median 0.013 eV (1%). But three of those searches ended with another path or site, and had values up to fourfold, or 1.5 eV, apart. RPBE has no dispersion term, so can put a state that dispersion binds, as it does a large adsorbed molecule, far too high. The methods' agreement is therefore also counted without it. A value “on a cluster” is a hybrid's on the slab, corrected to the named method on a cluster that is cut from it, and so isn't independent of that hybrid's."], "members": [{"member": "AsH₃(g) + Cl* → AsH₂* + HCl(g)", "note": "Its own record lists a doubt.", "r²SCAN+rVV10": -0.15, "CCSD(T) on a cluster": -0.18, "HSE06-D3(BJ)": -0.2, "rev-vdW-DF2": -0.14, "RPBE": 0.08, "ωB97M-V on a cluster": -0.18}, {"member": "BH₃(g) + Cl* → BH₂* + HCl(g)", "r²SCAN+rVV10": -0.32, "CCSD(T) on a cluster": -0.21, "HSE06-D3(BJ)": -0.34, "rev-vdW-DF2": -0.33, "RPBE": 0.13, "ωB97M-V on a cluster": -0.26}], "agreement": {"margin": 0.03, "all methods but CCSD(T) on a cluster and RPBE and ωB97M-V on a cluster": {"on_each_member's_sign": {"agree": 2, "disagree": 0}, "on_each_pair's_order": {"agree": 1, "disagree": 0}}, "all methods": {"on_each_member's_sign": {"agree": 0, "disagree": 2}, "on_each_pair's_order": {"agree": 0, "disagree": 1}}, "HSE06-D3(BJ) against r²SCAN+rVV10": {"on_each_member's_sign": {"agree": 2, "disagree": 0}, "on_each_pair's_order": {"agree": 1, "disagree": 0}, "mean_difference": -0.035, "mean_absolute_difference_as_percent_of_the_mean_size": 14.9, "mean_absolute_difference_in_changes_between_members_as_percent_of_their_mean_size": 17.6}, "rev-vdW-DF2 against r²SCAN+rVV10": {"on_each_member's_sign": {"agree": 2, "disagree": 0}, "on_each_pair's_order": {"agree": 1, "disagree": 0}, "mean_difference": 0.0, "mean_absolute_difference_as_percent_of_the_mean_size": 4.3, "mean_absolute_difference_in_changes_between_members_as_percent_of_their_mean_size": 11.8}, "CCSD(T) on a cluster against r²SCAN+rVV10": {"on_each_member's_sign": {"agree": 2, "disagree": 0}, "on_each_pair's_order": {"agree": 0, "disagree": 0, "too_close_to_tell": 1}, "mean_difference": 0.04, "mean_absolute_difference_as_percent_of_the_mean_size": 29.8, "mean_absolute_difference_in_changes_between_members_as_percent_of_their_mean_size": 82.4}, "RPBE against r²SCAN+rVV10": {"on_each_member's_sign": {"agree": 0, "disagree": 2}, "on_each_pair's_order": {"agree": 0, "disagree": 1}, "mean_difference": 0.34, "mean_absolute_difference_as_percent_of_the_mean_size": 144.7, "mean_absolute_difference_in_changes_between_members_as_percent_of_their_mean_size": 129.4}, "ωB97M-V on a cluster against r²SCAN+rVV10": {"on_each_member's_sign": {"agree": 2, "disagree": 0}, "on_each_pair's_order": {"agree": 1, "disagree": 0}, "mean_difference": 0.015, "mean_absolute_difference_as_percent_of_the_mean_size": 19.1, "mean_absolute_difference_in_changes_between_members_as_percent_of_their_mean_size": 52.9}}}, {"quantity": "the reaction energy, in eV", "methods_and_checks": ["Plane-wave PAW DFT on slabs in VASP 6.6.1, with no zero-point terms. A learned potential proposed the structures, r²SCAN+rVV10 converged them, and any other method is a single point on those. This sort of step hasn't been checked against measurements. Where 17 of our saddles' energies from the gas were set against experiments, mostly for small molecules on silicon and metals, r²SCAN+rVV10 was off by 0.38 eV on average (70% of their mean size), and too low in 16. On the same structures the error was 0.30 eV (55%) in rev-vdW-DF2, 0.28 eV (51%) in RPBE. These checks, and any counts of repeated searches, are from calculations in our DFT code, another code. On our DFT code's structures for 81 cases, VASP's barriers and energies differed from that code's by a mean 0.016 eV in r²SCAN+rVV10 (1.4% of their mean size), by 0.009 eV or less in HSE06-D3(BJ) and RPBE (under 1%), and by 0.031 eV in rev-vdW-DF2 (3%). In the 38 quickest of 64 cases that were repeated whole, r²SCAN+rVV10's values differed by a median 0.013 eV (1%). But three of those searches ended with another path or site, and had values up to fourfold, or 1.5 eV, apart. RPBE has no dispersion term, so can put a state that dispersion binds, as it does a large adsorbed molecule, far too high. The methods' agreement is therefore also counted without it. A value “on a cluster” is a hybrid's on the slab, corrected to the named method on a cluster that is cut from it, and so isn't independent of that hybrid's."], "members": [{"member": "AsH₃(g) + Cl* → AsH₂* + HCl(g)", "note": "Its own record lists a doubt.", "r²SCAN+rVV10": -0.02, "CCSD(T) on a cluster": -0.12, "HSE06-D3(BJ)": -0.15, "rev-vdW-DF2": -0.02, "RPBE": 0.12, "ωB97M-V on a cluster": -0.07}, {"member": "BH₃(g) + Cl* → BH₂* + HCl(g)", "r²SCAN+rVV10": 0.38, "CCSD(T) on a cluster": 0.38, "HSE06-D3(BJ)": 0.36, "rev-vdW-DF2": 0.35, "RPBE": 0.33, "ωB97M-V on a cluster": 0.44}], "agreement": {"margin": 0.03, "all methods but CCSD(T) on a cluster and RPBE and ωB97M-V on a cluster": {"on_each_member's_sign": {"agree": 1, "disagree": 0, "too_close_to_tell": 1}, "on_each_pair's_order": {"agree": 1, "disagree": 0}}, "all methods": {"on_each_member's_sign": {"agree": 1, "disagree": 1}, "on_each_pair's_order": {"agree": 1, "disagree": 0}}, "HSE06-D3(BJ) against r²SCAN+rVV10": {"on_each_member's_sign": {"agree": 1, "disagree": 0, "too_close_to_tell": 1}, "on_each_pair's_order": {"agree": 1, "disagree": 0}, "mean_difference": -0.075, "mean_absolute_difference_as_percent_of_the_mean_size": 37.5, "mean_absolute_difference_in_changes_between_members_as_percent_of_their_mean_size": 27.5}, "rev-vdW-DF2 against r²SCAN+rVV10": {"on_each_member's_sign": {"agree": 1, "disagree": 0, "too_close_to_tell": 1}, "on_each_pair's_order": {"agree": 1, "disagree": 0}, "mean_difference": -0.015, "mean_absolute_difference_as_percent_of_the_mean_size": 7.5, "mean_absolute_difference_in_changes_between_members_as_percent_of_their_mean_size": 7.5}, "CCSD(T) on a cluster against r²SCAN+rVV10": {"on_each_member's_sign": {"agree": 1, "disagree": 0, "too_close_to_tell": 1}, "on_each_pair's_order": {"agree": 1, "disagree": 0}, "mean_difference": -0.05, "mean_absolute_difference_as_percent_of_the_mean_size": 25.0, "mean_absolute_difference_in_changes_between_members_as_percent_of_their_mean_size": 25.0}, "RPBE against r²SCAN+rVV10": {"on_each_member's_sign": {"agree": 1, "disagree": 0, "too_close_to_tell": 1}, "on_each_pair's_order": {"agree": 1, "disagree": 0}, "mean_difference": 0.045, "mean_absolute_difference_as_percent_of_the_mean_size": 47.5, "mean_absolute_difference_in_changes_between_members_as_percent_of_their_mean_size": 47.5}, "ωB97M-V on a cluster against r²SCAN+rVV10": {"on_each_member's_sign": {"agree": 1, "disagree": 0, "too_close_to_tell": 1}, "on_each_pair's_order": {"agree": 1, "disagree": 0}, "mean_difference": 0.005, "mean_absolute_difference_as_percent_of_the_mean_size": 27.5, "mean_absolute_difference_in_changes_between_members_as_percent_of_their_mean_size": 27.5}}}]}